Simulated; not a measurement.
{"material": "Cr(110) on TiB(210) (FeB structure)", "family": "metal films on borides", "design": {"metal": "Cr(110)", "substrate": "TiB(210)"}, "interface": "Cr(110) on TiB(210) (FeB structure)", "metal_structure": "bcc", "model": "A clean film on a clean face, at 0 K. It is strained to a common cell with at least six of its atoms to a layer, and never to a smaller one or a multiple of that, even where the two lattices match, so it usually meets the face at many different sites. The work of adhesion is the work to part them, or twice the metal's surface energy if that is less. The contact angle follows from it by the Young–Dupré equation.", "method": "r²SCAN+rVV10 with PAW at 450 eV, in our DFT code. The learned potential PET-MAD searched for the face's reconstruction and the film's placing, and DFT relaxed the lowest that it found, with the ceramic's lower half held and the film's outer layers rigid. There is no dipole correction. Each material's crystal and surface energy, and an insulator's band edges, were calculated once beforehand, and aren't among this design's timed runs.", "check_against_measurements": {"summary": "The work of adhesion was compared with published wetting, mostly read at second hand (Samsonov 1973, Passerone 2006 and 2007, and others). Nearly all is of liquid drops, whose works were divided by 0.78, the median ratio of the liquids' measured tensions to the calculated surface energies. On 18 pairs, changes were 1.21 J/m² off, against 1.36 for predicting none. All 18 were calculated to wet fully, though 13 were measured at over 90°, perhaps on oxidised faces. Each value is then twice the metal's surface energy, whatever the substrate. With one disputed pair, Cu on TiB₂, the method is no better than predicting no change. The height is unchecked. Those pairs are all on TiB₂, ZrB₂ and HfB₂, so the other borides are unchecked, as are films of Sb, Bi and compounds.", "properties": {"work of adhesion": {"bar": "missed, with an error in a change of 1.21 J/m² where at most 0.45 was allowed, and 55% of signs right where 80% were needed", "least_change_taken_as_resolved": "1.3 J/m²"}}}, "warnings": ["This method makes chromium far too magnetic, with 2.4 to 2.8 μB inside test films and a lattice constant of 2.945 Å in our DFT code, and 2.7 μB and 2.950 Å for the crystal in VASP, against a measured 0.62 μB and 2.884 Å (as quoted by Harris-Lee et al. 2021, arXiv:2103.02532). Held nonmagnetic, in cells of other strains, its surface energy was a quarter higher, and its work to part about 0.1 J/m² higher on three oxides and 1.0 higher on one nitride. So its values needn't be real chromium's.", "The pair was screened for reactions by a potential with no spin, which can miss this metal's."], "caution": "Some of these results are doubtful; see the notes after them.", "work_of_adhesion_J_per_m2": 4.15, "work_to_part_J_per_m2": 4.15, "work_to_part_before_sides_relax_J_per_m2": 4.46, "work_to_part_by_PET_MAD_J_per_m2": 4.89, "contact_angle_degrees": 71, "metal_surface_energy_J_per_m2": 3.13, "ceramic_surface_energy_mean_of_both_faces_J_per_m2": 3.15, "first_layer_above_highest_ceramic_atom_angstrom": 1.8, "first_layer_to_nearest_ceramic_atom": {"Cr–B": {"least_angstrom": 2.19, "mean_angstrom": 2.4}, "Cr–Ti": {"least_angstrom": 2.44, "mean_angstrom": 2.63}}, "in_the_top_angstrom_of_a_cell_of_the_bare_face": "4 B and 4 Ti", "area_angstrom2": 78.4, "film_principal_strains": [0.0339, 0.0299], "angle_as_laid_between_film_shortest_in_plane_bond_and_face_shortest_repeat_degrees": 54.8, "k_mesh": [3, 3, 1], "crystals": ["TiB is indexed in Pnma, with a = 6.091 Å, b = 3.044 Å, c = 4.550 Å, as DFT relaxed it. It started from the Crystallography Open Database's entry 9008946, which PET-MAD relaxed first."], "structure_relaxed_by_PET_MAD": {"cell_angstrom": [[-8.612, 0.0, 0.0], [0.0, -9.1, 0.0], [0.0, 0.0, 25.703]], "elements": ["B", "B", "B", "B", "Ti", "Ti", "Ti", "Ti", "Ti", "Ti", "Ti", "Ti", "B", "B", "B", "B", "B", "B", "B", "B", "Ti", "Ti", "Ti", "Ti", "Ti", "Ti", "Ti", "Ti", "B", "B", "B", "B", "B", "B", "B", "B", "Ti", "Ti", "Ti", "Ti", "Ti", "Ti", "Ti", "Ti", "B", "B", "B", "B", "B", "B", "B", "B", "Ti", "Ti", "Ti", "Ti", "Ti", "Ti", "Ti", "Ti", "B", "B", "B", "B", "Cr", "Cr", "Cr", "Cr", "Cr", "Cr", "Cr", "Cr", "Cr", "Cr", "Cr", "Cr", "Cr", "Cr", "Cr", "Cr", "Cr", "Cr", "Cr", "Cr", "Cr", "Cr", "Cr", "Cr", "Cr", "Cr", "Cr", "Cr", "Cr", "Cr", "Cr", "Cr", "Cr", "Cr", "Cr", "Cr", "Cr", "Cr", "Cr", "Cr", "Cr", "Cr", "Cr", "Cr", "Cr", "Cr", "Cr", "Cr"], "positions_angstrom": [[-2.519, -2.766, 5.5], [-2.519, -7.316, 5.5], [-6.825, -4.058, 5.5], [-6.825, -8.608, 5.5], [-4.529, -3.98, 5.612], [-4.529, -8.53, 5.612], [-0.222, -2.845, 5.612], [-0.222, -7.394, 5.612], [-1.956, -0.565, 6.034], [-1.956, -5.115, 6.034], [-6.262, -1.71, 6.034], [-6.262, -6.26, 6.034], [-3.867, -1.845, 6.2], [-3.867, -6.395, 6.2], [-8.173, -0.43, 6.2], [-8.173, -4.98, 6.2], [-4.717, -2.724, 7.527], [-4.717, -7.274, 7.527], [-0.411, -4.101, 7.527], [-0.411, -8.651, 7.527], [-6.681, -3.989, 7.739], [-6.681, -8.539, 7.739], [-2.375, -2.836, 7.739], [-2.375, -7.386, 7.739], [-4.078, -0.557, 8.168], [-4.078, -5.107, 8.168], [-8.384, -1.718, 8.168], [-8.384, -6.268, 8.168], [-1.742, -0.454, 8.35], [-1.742, -5.004, 8.35], [-6.048, -1.82, 8.35], [-6.048, -6.37, 8.35], [-6.861, -2.731, 9.715], [-6.859, -7.288, 9.689], [-2.554, -4.095, 9.712], [-2.55, -8.632, 9.69], [-0.217, -3.977, 9.883], [-0.215, -8.545, 9.867], [-4.527, -2.852, 9.895], [-4.525, -7.382, 9.862], [-6.222, -0.57, 10.318], [-6.23, -5.116, 10.335], [-1.926, -1.708, 10.322], [-1.912, -6.26, 10.321], [-3.865, -0.428, 10.499], [-3.885, -5.0, 10.528], [-8.196, -1.817, 10.527], [-8.176, -6.389, 10.5], [-4.708, -4.113, 11.918], [-4.714, -8.632, 11.837], [-0.418, -2.71, 11.868], [-0.404, -7.302, 11.836], [-2.328, -4.09, 12.099], [-2.402, -8.482, 12.078], [-6.664, -2.742, 12.125], [-6.715, -7.458, 12.057], [-8.487, -0.521, 12.405], [-8.325, -5.082, 12.375], [-4.011, -1.719, 12.351], [-4.177, -6.323, 12.354], [-1.795, -1.859, 12.686], [-1.622, -6.334, 12.7], [-5.923, -0.515, 12.679], [-6.105, -4.993, 12.693], [-7.005, -9.639, 14.436], [-11.07, -9.686, 14.37], [-7.028, -12.794, 14.426], [-11.441, -12.393, 14.401], [-6.82, -15.494, 14.344], [-11.382, -15.704, 14.432], [-8.945, -7.597, 14.053], [-4.658, -8.299, 14.094], [-9.009, -11.504, 14.203], [-5.032, -11.019, 14.5], [-9.391, -14.216, 14.532], [-4.766, -13.884, 14.336], [-9.118, -9.574, 16.169], [-4.816, -9.547, 16.224], [-9.18, -12.623, 16.276], [-4.875, -12.619, 16.29], [-9.127, -15.662, 16.255], [-4.83, -15.653, 16.224], [-6.954, -8.045, 16.196], [-11.253, -8.085, 16.215], [-7.048, -11.132, 16.276], [-11.284, -11.076, 16.24], [-6.997, -14.159, 16.26], [-11.351, -14.115, 16.272], [-6.996, -9.583, 18.121], [-11.302, -9.583, 18.121], [-6.996, -12.616, 18.121], [-11.302, -12.616, 18.121], [-6.996, -15.649, 18.121], [-11.302, -15.649, 18.121], [-9.149, -8.066, 18.121], [-4.843, -8.066, 18.121], [-9.149, -11.099, 18.121], [-4.843, -11.099, 18.121], [-9.149, -14.132, 18.121], [-4.843, -14.132, 18.121], [-9.149, -9.583, 20.203], [-4.843, -9.583, 20.203], [-9.149, -12.616, 20.203], [-4.843, -12.616, 20.203], [-9.149, -15.649, 20.203], [-4.843, -15.649, 20.203], [-6.996, -8.066, 20.203], [-11.302, -8.066, 20.203], [-6.996, -11.099, 20.203], [-11.302, -11.099, 20.203], [-6.996, -14.132, 20.203], [-11.302, -14.132, 20.203]]}, "structure_relaxed_by_DFT": {"cell_angstrom": [[-8.612, 0.0, 0.0], [0.0, -9.1, 0.0], [0.0, 0.0, 25.703]], "elements": ["B", "B", "B", "B", "Ti", "Ti", "Ti", "Ti", "Ti", "Ti", "Ti", "Ti", "B", "B", "B", "B", "B", "B", "B", "B", "Ti", "Ti", "Ti", "Ti", "Ti", "Ti", "Ti", "Ti", "B", "B", "B", "B", "B", "B", "B", "B", "Ti", "Ti", "Ti", "Ti", "Ti", "Ti", "Ti", "Ti", "B", "B", "B", "B", "B", "B", "B", "B", "Ti", "Ti", "Ti", "Ti", "Ti", "Ti", "Ti", "Ti", "B", "B", "B", "B", "Cr", "Cr", "Cr", "Cr", "Cr", "Cr", "Cr", "Cr", "Cr", "Cr", "Cr", "Cr", "Cr", "Cr", "Cr", "Cr", "Cr", "Cr", "Cr", "Cr", "Cr", "Cr", "Cr", "Cr", "Cr", "Cr", "Cr", "Cr", "Cr", "Cr", "Cr", "Cr", "Cr", "Cr", "Cr", "Cr", "Cr", "Cr", "Cr", "Cr", "Cr", "Cr", "Cr", "Cr", "Cr", "Cr", "Cr", "Cr"], "positions_angstrom": [[-2.519, -2.766, 5.5], [-2.519, -7.316, 5.5], [-6.825, -4.058, 5.5], [-6.825, -8.608, 5.5], [-4.529, -3.98, 5.612], [-4.529, -8.53, 5.612], [-0.222, -2.845, 5.612], [-0.222, -7.394, 5.612], [-1.956, -0.565, 6.034], [-1.956, -5.115, 6.034], [-6.262, -1.71, 6.034], [-6.262, -6.26, 6.034], [-3.867, -1.845, 6.2], [-3.867, -6.395, 6.2], [-8.173, -0.43, 6.2], [-8.173, -4.98, 6.2], [-4.717, -2.724, 7.527], [-4.717, -7.274, 7.527], [-0.411, -4.101, 7.527], [-0.411, -8.651, 7.527], [-6.681, -3.989, 7.739], [-6.681, -8.539, 7.739], [-2.375, -2.836, 7.739], [-2.375, -7.386, 7.739], [-4.078, -0.557, 8.168], [-4.078, -5.107, 8.168], [-8.384, -1.718, 8.168], [-8.384, -6.268, 8.168], [-1.742, -0.454, 8.35], [-1.742, -5.004, 8.35], [-6.048, -1.82, 8.35], [-6.048, -6.37, 8.35], [-6.868, -2.733, 9.705], [-6.87, -7.277, 9.683], [-2.562, -4.096, 9.705], [-2.563, -8.648, 9.684], [-0.239, -3.979, 9.9], [-0.238, -8.54, 9.874], [-4.547, -2.851, 9.902], [-4.545, -7.385, 9.875], [-6.242, -0.56, 10.341], [-6.244, -5.115, 10.348], [-1.937, -1.714, 10.338], [-1.936, -6.267, 10.35], [-3.882, -0.436, 10.501], [-3.897, -5.003, 10.521], [-8.204, -1.826, 10.516], [-8.189, -6.392, 10.506], [-4.742, -4.127, 11.888], [-4.728, -8.641, 11.844], [-0.436, -2.698, 11.881], [-0.417, -7.293, 11.848], [-2.354, -4.056, 12.04], [-2.387, -8.5, 12.015], [-6.669, -2.769, 12.05], [-6.689, -7.431, 12.007], [-8.421, -0.514, 12.337], [-8.343, -5.076, 12.349], [-4.034, -1.742, 12.343], [-4.113, -6.319, 12.346], [-1.793, -1.82, 12.646], [-1.644, -6.344, 12.668], [-5.963, -0.504, 12.637], [-6.099, -5.005, 12.678], [-7.018, -9.556, 14.552], [-11.135, -9.634, 14.461], [-6.98, -12.706, 14.547], [-11.294, -12.459, 14.55], [-6.842, -15.506, 14.469], [-11.331, -15.615, 14.564], [-9.079, -7.813, 14.232], [-4.76, -8.212, 14.223], [-9.024, -11.216, 14.395], [-4.935, -11.044, 14.61], [-9.25, -14.121, 14.613], [-4.738, -13.955, 14.459], [-9.107, -9.545, 16.536], [-4.803, -9.531, 16.558], [-9.13, -12.58, 16.588], [-4.824, -12.576, 16.595], [-9.111, -15.626, 16.563], [-4.805, -15.616, 16.542], [-6.954, -8.014, 16.519], [-11.26, -8.044, 16.524], [-7.003, -11.078, 16.592], [-11.262, -11.054, 16.582], [-6.961, -14.103, 16.587], [-11.308, -14.083, 16.6], [-6.969, -9.548, 18.632], [-11.275, -9.548, 18.632], [-6.969, -12.581, 18.632], [-11.275, -12.581, 18.632], [-6.969, -15.614, 18.632], [-11.275, -15.614, 18.632], [-9.122, -8.031, 18.632], [-4.816, -8.031, 18.632], [-9.122, -11.064, 18.632], [-4.816, -11.064, 18.632], [-9.122, -14.098, 18.632], [-4.816, -14.098, 18.632], [-9.122, -9.548, 20.715], [-4.816, -9.548, 20.715], [-9.122, -12.581, 20.715], [-4.816, -12.581, 20.715], [-9.122, -15.614, 20.715], [-4.816, -15.614, 20.715], [-6.969, -8.031, 20.715], [-11.275, -8.031, 20.715], [-6.969, -11.064, 20.715], [-11.275, -11.064, 20.715], [-6.969, -14.098, 20.715], [-11.275, -14.098, 20.715]]}, "notes_on_the_results": {"known_limit": "The work to part is the strained film's, while the metal's surface energy is the unstrained one. The contact angle, the cap on the work of adhesion and any interface energy therefore mix the two, and may be biased where the strain changes the film's area by over 5%, as it does in this cell. The size of that bias wasn't calculated. "}, "run_times": ["search of a film's placings with PET-MAD (112 atoms): 63 s on 16 vCPUs (AMD EPYC).", "r²SCAN+rVV10 relaxation of a slab in our DFT code (112 atoms): 1,017 s on 60 vCPUs (AMD EPYC).", "r²SCAN+rVV10 relaxation of a slab in our DFT code, 5 runs (48 to 64 atoms): 43 to 187 s each on 16 vCPUs (AMD EPYC)."]}